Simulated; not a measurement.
{"formula": "Sr2CoTaO6", "space_group": "Fm-3m", "property": "Seebeck coefficient against doping and temperature", "of": {"carriers": "electrons"}, "method": {"name": "Boltzmann equation at a constant relaxation time, on r²SCAN+U's bands with spin–orbit coupling", "program": "The DFT code and BoltzTraP2 26.3.1", "known_error": "In our only tests with gaps over 1 eV in r²SCAN, on three oxides and TiCoSb, whose gaps reach 2.2 eV, it fell short of all 14 measured coefficients, typically by a third."}, "notes": ["BoltzTraP2 interpolated the bands from 184 k-points that symmetry leaves distinct, and misses further points near the edges by about 1 meV.", "Each mass is that of one parabolic band with as many electrons and the same conductivity or Seebeck coefficient.", "While one sign of carrier conducts, the coefficient depends on how the relaxation time changes with energy, and not on its length. The second set of values has scattering in proportion to the density of states, which in doped crystals missed measurements by more, nearly always falling short, and sometimes had the wrong sign.", "Doping only moves the Fermi level in the static crystal's bands, which is crude at 10²¹ per cm³. Phonon drag and polarons are left out, and whether the crystal can be so doped or so heated isn't calculated.", "The remaining notes are on the crystal's structure and ground state.", "In a compound of low-spin Fe, Co or Ni without moments, the gap in r²SCAN+U can be too wide as well as too narrow."], "caution": "Some of these results are doubtful; see the notes after them.", "values": {"net_doping_per_cm3": [1e+18, 1e+19, 1e+20, 1e+21], "seebeck_coefficient_microvolt_per_K": {"300 K": [-670, -472, -273, -85], "600 K": [-732, -534, -336, -143], "900 K": [-774, -576, -378, -185]}, "seebeck_coefficient_with_scattering_by_density_of_states_microvolt_per_K": {"300 K": [-656, -457, -261, -73], "600 K": [-711, -512, -314, -115], "900 K": [-743, -545, -346, -149]}, "conductivity_over_relaxation_time_1e18_per_ohm_m_s": {"300 K": [0.04, 0.4, 4.0, 36], "600 K": [0.035, 0.35, 3.5, 32], "900 K": [0.031, 0.31, 3.1, 29]}, "fermi_level_above_the_conduction_band_bottom_eV": {"300 K": [-0.15, -0.09, -0.02, 0.08], "600 K": [-0.34, -0.22, -0.09, 0.06], "900 K": [-0.55, -0.37, -0.19, 0.02]}, "conductivity_mass_in_electron_masses": {"300 K": [0.7, 0.7, 0.71, 0.78], "600 K": [0.8, 0.8, 0.8, 0.88], "900 K": [0.91, 0.91, 0.92, 0.99]}, "seebeck_mass_in_electron_masses": {"300 K": [3.9, 3.9, 3.8, 3.0], "600 K": [3.2, 3.2, 3.1, 2.9], "900 K": [2.9, 2.9, 2.9, 2.8]}, "highest_power_factor_over_relaxation_time_1e10_W_per_m_K2_s": {"300 K": 38, "600 K": 68, "900 K": 97}, "doping_at_that_power_factor_per_cm3": {"300 K": 3e+20, "600 K": 7e+20, "900 K": 1e+21}, "seebeck_coefficient_at_that_power_factor_microvolt_per_K": {"300 K": -172, "600 K": -174, "900 K": -185}, "gap_of_these_bands_eV": 2.57}, "structure": {"cell": {"a": 7.773}, "sites": [["Sr", "8c", 0.25, 0.25, 0.25], ["Co", "4a", 0, 0, 0], ["Ta", "4b", 0.5, 0.5, 0.5], ["O", "24e", 0.2464, 0, 0]], "relaxed_in": "r²SCAN+U (U = 2.3 eV on Co)", "starting_structure": "a calculated one from the Open Quantum Materials Database"}, "ground_state": {"method": "r²SCAN+U", "program": "dft", "energy_above_hull_meV_per_atom": 0, "magnetic_order": "none"}, "notes_on_the_results": {"notes": ["The bands have a gap of 2.57 eV, against a gap of 2.60 eV without spin–orbit coupling.", "Within 0.3 eV of their bottom, the conduction bands have minima at Γ (one valley, shared by 2 bands) and at X (3 valleys, 0.30 eV higher). Valleys with a barrier of under 15 meV between them count as one.", "The highest power factor is sought among the dopings of 10¹⁷ to 10²¹ per cm³ that give the coefficient the carriers' own sign, and leave the Fermi level within 0.5 eV of the gap. At 900 K it is still rising at one of those limits."]}, "run_times": {"this_property": ["r²SCAN+U+SOC single point with band energies (10 atoms, 5×5×5 k-mesh, bands at 20 k-points): 12 s on 4 vCPUs (AMD EPYC).", "r²SCAN+U+SOC single point with band energies, 2 runs (10 atoms, 5×5×5 k-mesh): 12 s (bands at 96 k-points) and 13 s (bands at 100 k-points) on 16 vCPUs (AMD EPYC).", "BoltzTraP2, band interpolation and Boltzmann transport (10 atoms, 11 bands, 184 irreducible k-points): 11 s on 4 vCPUs (AMD EPYC).", "BoltzTraP2, band interpolation and search for valleys (10 atoms, 11 bands, 184 irreducible k-points): 4 s on 4 vCPUs (AMD EPYC).", "Together these used 8.5 vCPU-minutes."]}}